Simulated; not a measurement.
{"formula": "ZrTiO4", "space_group": "P1", "property": "orbital make-up of the electronic states", "method": {"name": "r²SCAN, with Löwdin's projections of the states", "program": "our DFT code", "known_error": "In our tests on 61 crystals, our DFT code and VASP agreed within 0.05 eV on a centre and 1 point on a share nine times in ten, but another choice of orbitals often changes a share by 10 to 60% of itself, and typically moves a centre by 0.1 eV, or by 0.3 for an early metal's d and 0.7 for a metal's p."}, "notes": ["Our DFT code projects the states on free atoms' orbitals, made orthogonal by Löwdin's method, and our own script averages over energy, so counts and shares are approximate.", "A shell's centre is the mean energy of the middle 80% of its filled states, over all its element's atoms, and its marks are the means around their 10% and 90% points. Its count includes its share of the bonds, so a formally empty shell has one too.", "What a shell has below the lowest energy that is counted, as in the 2s bands of N, O and F, is left out, so its count can be short.", "Energies are from the valence-band top, and states are counted down to −12 eV. A shell may have gaps between its marks, so its centre is a mean and needn't be a level. Weight in a distant band can pull a mark far out, and the centre too.", "The shares of the highest filled and the lowest empty state are means over any states that are degenerate with them. Those within 0.3 eV can differ, since a flatter band nearby can outweigh that state.", "The rest of the states lies in shells that aren't named, such as most elements' outer s, or in no orbital, as between the atoms. Most metals' empty p shells aren't projected on, so their neighbours' counts and shares take in part of that weight.", "The remaining notes are on the crystal's structure and ground state.", "In a wide-gap oxide of Ti, V, Nb, Ta, Mo or W, the gap in r²SCAN is typically 0 to 15% below the measured edge of absorption, by our tests."], "structure": {"cell": {"a": 4.911, "b": 5.388, "c": 10.003, "alpha": 94.71, "beta": 92.35, "gamma": 91.24}, "sites": [["Zr", "1a", 0, 0, 0], ["Zr", "1a", 0.0195, 0.0175, 0.5007], ["Zr", "1a", 0.4355, 0.5023, 0.0041], ["Zr", "1a", 0.9476, 0.5771, 0.7197], ["Ti", "1a", 0.4733, 0.4774, 0.4781], ["Ti", "1a", 0.4937, 0.1166, 0.7422], ["Ti", "1a", 0.521, 0.0763, 0.2339], ["Ti", "1a", 0.9761, 0.5894, 0.2366], ["O", "1a", 0.1769, 0.6933, 0.8917], ["O", "1a", 0.177, 0.332, 0.1395], ["O", "1a", 0.2146, 0.665, 0.3951], ["O", "1a", 0.2295, 0.8802, 0.6532], ["O", "1a", 0.237, 0.3634, 0.6153], ["O", "1a", 0.2344, 0.1975, 0.8783], ["O", "1a", 0.2722, 0.8297, 0.145], ["O", "1a", 0.3112, 0.1639, 0.3842], ["O", "1a", 0.6568, 0.1758, 0.0735], ["O", "1a", 0.6657, 0.4201, 0.8334], ["O", "1a", 0.7102, 0.411, 0.3192], ["O", "1a", 0.7238, 0.2316, 0.594], ["O", "1a", 0.7392, 0.7099, 0.556], ["O", "1a", 0.7397, 0.9183, 0.8191], ["O", "1a", 0.7855, 0.6845, 0.081], ["O", "1a", 0.7993, 0.9164, 0.3145]], "relaxed_in": "r²SCAN", "starting_structure": "a calculated one from the Alexandria database"}, "values": {"filled_shells": {"Zr 4d": {"electrons_per_atom": 1.7, "centre_eV": -3.26, "lower_mark_eV": -4.5, "upper_mark_eV": -1.2}, "Ti 3d": {"electrons_per_atom": 1.9, "centre_eV": -3.18, "lower_mark_eV": -4.5, "upper_mark_eV": -1.2}, "O 2p": {"electrons_per_atom": 4.9, "centre_eV": -2.33, "lower_mark_eV": -4.3, "upper_mark_eV": -0.6}}, "shares_within_0.3_eV_of_the_valence_band_top_percent": {"O 2p": 95, "Ti 3d": 2, "Zr 4d": 2, "the rest": 2}, "shares_within_0.3_eV_of_the_conduction_band_bottom_percent": {"Ti 3d": 86, "O 2p": 7, "Zr 4d": 4, "the rest": 2}, "shares_of_the_highest_filled_state_percent": {"O 2p": 97, "Zr 4d": 1, "Ti 3d": 1, "the rest": 1}, "shares_of_the_lowest_empty_state_percent": {"Ti 3d": 90, "O 2p": 6, "Zr 4d": 3, "the rest": 1}}, "ground_state": {"method": "r²SCAN", "program": "our DFT code", "energy_above_hull_meV_per_atom": 21, "magnetic_order": "none"}, "notes_on_the_results": {"notes": ["The remaining notes are on the crystal's structure and ground state.", "Another structure of this formula, one from Alexandria in space group P2/c, lies 17 meV per atom below the crystal."]}, "run_times": {"this_property": ["Our DFT code, r²SCAN single point with density of states (24 atoms, 75 k-points, 792-point k-mesh for the density of states): 2.6 min on 16 vCPUs (AMD EPYC)."]}}